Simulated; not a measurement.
{"formula": "Mg3Zn2Sn", "space_group": "P4/mmm", "property": "orbital make-up of the electronic states", "method": {"name": "r²SCAN, with Löwdin's projections of the states", "program": "our DFT code", "known_error": "In our tests on 61 crystals, our DFT code and VASP agreed within 0.05 eV on a centre and 1 point on a share nine times in ten, but another choice of orbitals often changes a share by 10 to 60% of itself, and typically moves a centre by 0.1 eV, or by 0.3 for an early metal's d and 0.7 for a metal's p."}, "notes": ["Our DFT code projects the states on free atoms' orbitals, made orthogonal by Löwdin's method, and our own script averages over energy, so counts and shares are approximate.", "A shell's centre is the mean energy of the middle 80% of its filled states, over all its element's atoms, and its marks are the means around their 10% and 90% points. Its count includes its share of the bonds, so a formally empty shell has one too.", "In our tests against measurement (in arXiv:1505.05245 and arXiv:2007.11150), r²SCAN put the d states of Zn and Cd 1.6 to 3.2 eV too high.", "Energies are from the Fermi level, and states are counted down to −17 eV. A shell may have gaps between its marks, so its centre is a mean and needn't be a level. Weight in a distant band can pull a mark far out, and the centre too.", "Densities of states are of both spins, and are converged to about 5%, except beside narrow peaks and in dips. Those at the Fermi level are averaged over about 0.1 eV, so beside a steep edge they take in its tail.", "These states are calculated without spin–orbit coupling, which would split Sn 5p."], "caution": "Some of these results are doubtful; see the notes after them.", "values": {"filled_shells": {"Zn 3d": {"electrons_per_atom": 10.0, "centre_eV": -7.67, "lower_mark_eV": -7.8, "upper_mark_eV": -7.5}, "Sn 5s": {"electrons_per_atom": 1.8, "centre_eV": -7.24, "lower_mark_eV": -10.0, "upper_mark_eV": -2.2}, "Sn 5p": {"electrons_per_atom": 3.4, "centre_eV": -3.15, "lower_mark_eV": -6.9, "upper_mark_eV": -0.8}}, "states_at_the_fermi_level_per_eV_per_atom": 0.35, "mean_states_per_eV_per_atom_in_ranges_from_the_fermi_level": {"−1.5 to 0 eV": 0.32, "−0.3 to 0 eV": 0.35, "0 to 0.3 eV": 0.35, "0 to 1.5 eV": 0.35}, "shares_at_the_fermi_level_percent": {"Sn 5p": 20, "Sn 5s": 3, "Zn 3d": 1, "the rest": 76}, "states_at_the_fermi_level_per_eV_per_atom_of_its_element": {"Zn 3d": 0.006, "Sn 5s": 0.067, "Sn 5p": 0.42}}, "structure": {"cell": {"a": 3.299, "c": 10.71}, "sites": [["Mg", "1a", 0, 0, 0], ["Mg", "2g", 0, 0, 0.2982], ["Zn", "2h", 0.5, 0.5, 0.1451], ["Sn", "1d", 0.5, 0.5, 0.5]], "relaxed_in": "r²SCAN", "starting_structure": "a calculated one from the Alexandria database"}, "ground_state": {"method": "r²SCAN", "program": "our DFT code", "energy_above_hull_meV_per_atom": 153, "magnetic_order": "none"}, "notes_on_the_results": {"notes": ["Within 1.5 eV of the Fermi level the density of states, per eV and atom and averaged over about 0.1 eV, is highest (0.39) at the upper end of that range. Within 1.5 eV of the Fermi level it is lowest (0.28) at −0.55 eV.", "The rest of the states lies in shells that aren't named, such as most elements' outer s, or in no orbital, as between the atoms. At the Fermi level it is so large that the named shells are a poor description. Most metals' empty p shells aren't projected on, so their neighbours' counts and shares take in part of that weight."]}, "run_times": {"this_property": ["Our DFT code, r²SCAN single point with density of states (6 atoms, 484 k-points, 2,400-point k-mesh for the density of states): 15 s on 4 vCPUs (AMD EPYC)."]}}